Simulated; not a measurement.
{"formula": "TbB4", "space_group": "P4/mbm", "property": "the elastic constants, and the bulk, shear and Young's moduli, in a hybrid", "method": {"name": "small strains in a hybrid, starting from the crystal as relaxed in PBE0", "program": "dft", "run_in": "PBE0", "as_run": ["The DFT code strained the relaxed crystal in PBE0. Its stresses are corrected for a coarse k-mesh by runs of r²SCAN. r²SCAN has next to no gap there, so that correction is rough. With unscreened exchange a metal's shear constants may be further off."], "in_general": "The crystal is strained slightly along each independent direction, in the hybrid that relaxed it and its own magnetic order. Each cell's atoms are relaxed on a coarse k-mesh, and r²SCAN's change of stress on a fine one corrects for that, except in a magnetic or correlated insulator, or where a strain nearly closes r²SCAN's gap. The moduli are Hill's means at 0 K. The DFT code relaxes the crystal and each strained cell's atoms, and gives the stresses. Our own scripts combine them and fit the constants.", "caveats": ["Those differ slightly, which adds to the error of any difference between the runs, and can by itself fail a check.", "Our PAW files hold the 4f electrons of Tb in the core, as those of a trivalent ion, so its 4f moments and levels are left out unless a method treats that shell by name."]}, "caution": "Some of these results are doubtful; see the notes after them.", "values": {"bulk_modulus_in_GPa": 189, "shear_modulus_in_GPa": 152, "Young's_modulus_in_GPa": 360}, "structure": {"cell": {"a": 7.089, "c": 4.018}, "sites": [["Tb", "4g", 0.182, 0.682, 0], ["B", "4e", 0, 0, 0.2044], ["B", "4h", 0.4132, 0.9132, 0.5], ["B", "8j", 0.0387, 0.1753, 0.5]], "relaxed_in": "PBE0", "starting_structure": "a measured one from the Crystallography Open Database"}, "notes_on_the_results": {"notes": ["The DFT code strained the relaxed crystal in PBE0. Its stresses are corrected for a coarse k-mesh by runs of r²SCAN. r²SCAN has next to no gap there, so that correction is rough. With unscreened exchange a metal's shear constants may be further off.", "Elastic constants in GPa (atoms relaxed under strains of about 2%, x along a and y in the plane of a and b): C₁₁ = 478, C₁₂ = 75.7, C₁₃ = 32.5, C₃₃ = 463, C₄₄ = 114, C₆₆ = 139.", "A polycrystal, by Hill's mean: bulk modulus 189 GPa, shear modulus 152 GPa, Young's modulus 360 GPa, Poisson's ratio 0.18.", "With 108 k-points on the coarse mesh in place of 54, the bulk and shear moduli are 189 and 154 GPa, and single strains' stiffnesses move by up to 4%.", "Held at the hybrid's lattice and not its own, and with its atoms relaxed, r²SCAN gives a bulk modulus of 192 GPa and a shear modulus of 156 GPa."], "on_the_method": {"caveats": ["With 108 k-points on the coarse mesh in place of 54, the bulk and shear moduli are 189 and 154 GPa, and single strains' stiffnesses move by up to 4%."]}}, "run_times": {"this_calculation": ["r²SCAN relaxation in a fixed cell for the elastic constants, 5 runs (20 atoms, 896 k-points): from 84 s (4 steps) to 4.1 min (5 steps) on 16 vCPUs (Intel Xeon), summing to 12 min.", "PBE0 relaxation in a fixed cell for the elastic constants, 4 runs (20 atoms, 54 k-points): from 2.2 min (5 steps) to 8.8 min (4 steps) on 16 vCPUs, summing to 24 min.", "r²SCAN single point for the elastic constants, 8 runs (20 atoms): from 13 s (54 k-points) to 20 s (108 k-points) on 4 vCPUs (Intel Xeon), summing to 2.1 min.", "r²SCAN single point for the elastic constants, 4 runs (20 atoms, 896 k-points): 19 to 53 s each on 16 vCPUs (Intel Xeon), summing to 2.4 min.", "PBE0 single point for the elastic constants, 4 runs (20 atoms, 108 k-points): 4.1 to 11 min each on 16 vCPUs (Intel Xeon), summing to 26 min.", "Together these used 18 vCPU-hours."]}}